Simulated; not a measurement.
{"formula": "Ag14AuTe", "space_group": "Amm2", "property": "Bader charges", "method": {"name": "r²SCAN, with Bader's analysis of the density", "program": "our DFT code", "known_error": "In our tests on over 100 crystals, our DFT code's and VASP's mean charges of an element differed by 0.01 e in the median, and by about 0.3 e at most, in perchlorates, where our DFT code's match a calculation with all the electrons."}, "notes": ["Sites are numbered by element in the order of the structure's list, and are given only where an element's atoms differ by 0.05 e or more.", "A Bader charge is not an oxidation state: in a salt it's usually smaller, and in an alloy it also counts how the atoms share the space.", "Our own script averages the atoms' charges, and gives any maximum of the density on a bond between two like atoms of a non-metal or metalloid to those atoms.", "Electrons between the atoms, as in an electride, count as an atom's unless the density has a maximum there.", "The values leave out spin–orbit coupling."], "values": {"mean_charges_e": {"Ag": 0.03, "Au": -0.39, "Te": -0.01}, "charges_of_unlike_sites_e": {"Ag1": 0.03, "Ag2": 0.01, "Ag3": 0.01, "Ag4": 0.01, "Ag5": 0.0, "Ag6": 0.08, "Ag7": 0.04}, "mean_basin_volumes_Å3": {"Ag": 17.5, "Au": 20.5, "Te": 22.5}}, "structure": {"cell": {"a": 9.608, "b": 5.892, "c": 10.167}, "sites": [["Ag", "2a", 0, 0, 0], ["Ag", "2a", 0, 0, 0.5004], ["Ag", "4c", 0.2413, 0, 0.1645], ["Ag", "4c", 0.2479, 0, 0.6671], ["Ag", "4d", 0, 0.2491, 0.75], ["Ag", "4e", 0.5, 0.2487, 0.0804], ["Ag", "8f", 0.2421, 0.2457, 0.9186], ["Au", "2b", 0.5, 0, 0.83], ["Te", "2b", 0.5, 0, 0.3304]], "relaxed_in": "r²SCAN", "starting_structure": "a calculated one from the Alexandria database"}, "ground_state": {"method": "r²SCAN", "program": "our DFT code", "energy_above_hull_meV_per_atom": 63, "magnetic_order": "none"}, "run_times": {"this_property": ["Our DFT code, r²SCAN single point with Bader charges (16 atoms, 864 k-points): 2.4 min on 16 vCPUs (Intel Xeon)."]}}